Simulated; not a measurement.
{"formula": "FeRh4Zn2Ge", "space_group": "P4/mmm", "property": "magnetic ground state among collinear orders", "method": {"name": "r²SCAN", "program": "dft", "known_error": "On metals of V to Ni other than oxides and halides in our tests, it told rightly whether a magnet has a net moment or is an antiferromagnet in 82 of 96, made strong magnets' net moments 14% too large on average, and gave moments to 13 of 22 that have no magnetic order. Its competing phases and elements may have used one too. Put on one zero, their energies agreed within 0.13 meV per atom in nine of ten, but about one magnetic run in fifty ended in another state."}, "notes": ["The moments are spins alone, and a site's is that within a sphere whose radius is about 0.4 of its atom's shortest bond.", "Moments that are too large can reverse the polarisation's sign, as they do in iron.", "r²SCAN puts the magnetic metals Cr, Fe and Co too low in energy beside many of their compounds, so one that has been made can seem unstable, most of all where that element is among its competing phases.", "In our tests r²SCAN made most magnetic metals' net moments too large, a few by over half. A weak moment can be several times too large, and even a large one may not be real."], "caution": "Some of these results are doubtful; see the notes after them.", "structure": {"cell": {"a": 4.222, "c": 5.976}, "sites": [["Fe", "1a", 0, 0, 0], ["Rh", "4i", 0, 0.5, 0.2545], ["Zn", "1b", 0, 0, 0.5], ["Zn", "1c", 0.5, 0.5, 0], ["Ge", "1d", 0.5, 0.5, 0.5]], "relaxed_in": "r²SCAN", "starting_structure": "a calculated one from the Open Quantum Materials Database"}, "values": {"magnetic_order": "ferromagnetic", "kind_of_order_is_decided_in_this_method": true, "net_moment_μB_per_formula_unit": 4.57, "magnetisation_T": 0.5, "site_moments_μB": {"Fe": 3.47, "Rh": 0.33}, "spin_polarisation_at_fermi_level_percent": -11, "list_of_orders": [{"order": "parallel spins", "energy_meV_per_magnetic_atom": 0}, {"order": "spins opposed in none of the Fe–Fe pairs at 4.22 Å and 1/6 at 5.97 Å", "energy_meV_per_magnetic_atom": 24}, {"order": "spins opposed in none of the Fe–Fe pairs at 4.22 Å and 1/3 at 5.97 Å", "energy_meV_per_magnetic_atom": 40}, {"order": "spins opposed in all of the Fe–Fe pairs at 4.22 Å and none at 5.97 Å", "energy_meV_per_magnetic_atom": 119}]}, "ground_state": {"method": "r²SCAN", "program": "dft", "energy_above_hull_meV_per_atom": 2}, "notes_on_the_results": {"notes": ["By their coarse meshes of k-points, the list's energies can be several meV off.", "The polarisation is averaged over about 0.1 eV, and is negative since it favours the minority spin.", "This is the lowest state found from nine collinear starts. The list's distances and energies, per Fe, are from rougher runs with fewer k-points, on the structure relaxed from parallel spins. With the full k-points, and relaxed only where that promised a gain, the best other state of short period (spins opposed in none of the pairs at 4.22 Å and 1/3 at 5.97 Å) lies 54 meV per Fe higher. An order that turns over less often, as with two layers up and two down, or unevenly, as with one spin in four, lies closer to parallel spins, at +35 meV per Fe with the full k-points, but isn't counted as the best other state. The list leaves out further states, from +127 up."]}}